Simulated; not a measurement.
{"formula": "IrPtZn5", "space_group": "P4/mmm", "property": "electric field gradients and quadrupole couplings", "method": {"name": "r²SCAN", "program": "dft", "known_error": "In our tests on 74 crystals, 83 quadrupole couplings of various elements lay typically 10% from the measured ones, and within 25% four times in five, though small ones can be far off."}, "notes": ["Spin–orbit coupling is left out, which can move the gradients at and beside Ir and Pt. In our tests it moved some heavy elements' by next to nothing, and Bi's in Bi₂Se₃ by over half."], "caution": "Some of these results are doubtful; see the notes after them.", "values": {"sites": null}, "structure": {"cell": {"a": 4.349, "c": 5.614}, "sites": [["Ir", "1a", 0, 0, 0], ["Pt", "1d", 0.5, 0.5, 0.5], ["Zn", "1b", 0, 0, 0.5], ["Zn", "4i", 0, 0.5, 0.2327]], "relaxed_in": "r²SCAN", "starting_structure": "a calculated one from the Alexandria database"}, "ground_state": {"method": "r²SCAN", "program": "dft", "energy_above_hull_meV_per_atom": 100, "magnetic_order": "none"}, "notes_on_the_results": {"notes": ["The gradients are for atoms at rest. Vzz is the tensor's principal value of largest size, in 10²¹ V/m², and η its asymmetry. C_Q is the size of eQVzz/h, for ¹⁹¹Ir, which has spin 3/2 and Q = +816 mb (Stone, IAEA, INDC(NDS)-0833, 2021). A site's number counts its element's sites in the structure's order. None is given as a value, since a gradient at Ir didn't settle.", "The gradient at Ir didn't settle, since its Vzz of about −0.96 changes by 0.31 on a coarser mesh of k-points.", "Vzz at other sites: Pt +8.11, Zn1 −5.58, Zn2 +3.52.", "At another element's site that isn't called unsure, a coarser mesh of k-points may change the gradient by up to a quarter, or by 0.04 × 10²¹ V/m² where it is small."]}, "run_times": {"this_property": ["r²SCAN single point with electric field gradients (7 atoms, 3,872 k-points, 800 eV cutoff): 42 s on 16 vCPUs (AMD EPYC).", "r²SCAN single point with electric field gradients (7 atoms, 1,728 k-points, 800 eV cutoff): 58 s on 4 vCPUs (AMD EPYC).", "Together these used 15 vCPU-minutes."]}}